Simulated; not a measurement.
{"material": "A free film of polar orthorhombic (Pca2₁) HfO2 with (011) faces, 4 layers of cations thick, in a 1×2 cell, at its crystal's own lattice, with 1 × (O²⁻ added on the polarisation's positive face and O²⁻ taken off on its negative one) in the cell", "series": ["A free film of polar orthorhombic (Pca2₁) HfO2 with (011) faces, in a 1×2 cell, at its crystal's own lattice, with 1 × (O²⁻ added on the polarisation's positive face and O²⁻ taken off on its negative one) in the cell. What changes is the thickness.", "A free film of a compound in the phase polar orthorhombic (Pca2₁) with (011) faces, 4 layers of cations thick, in a 1×2 cell, at its crystal's own lattice, with 1 × (O²⁻ added on the polarisation's positive face and O²⁻ taken off on its negative one) in the cell. What changes is the compound."], "method": "Plane-wave PAW DFT in VASP 6.6.1, with static nuclei and a 600 eV cutoff, on a neutral periodic film of Hf16O32 with 14 Å of vacuum and a dipole correction. It was cut from the crystal's r²SCAN+rVV10 structure (indexed on a cell of 5.225, 5.015 and 5.038 Å at 90.0°, 90.0° and 90.0°), with a face of 5.225 × 14.217 Å at 90.0°. Energies are on a 2×1 k-mesh that is shifted off Γ. Levels are on a 2×1 one with Γ, which can miss a band's edge, and so are HSE06's energies, as differences from r²SCAN+rVV10's. One-shot HSE06 is HSE06's energy and levels on r²SCAN+rVV10's orbitals, without self-consistency. There is no vibrational energy, substrate or electrode. The learned potential PET-MAD, with an electrostatic term of ours, relaxed 738 arrangements of a face on 1 cut of the crystal, with the inside held, and then 65 whole films. It also relaxed 3 starts made from the forms that like films take at another thickness or strain, in a smaller cell or in a like compound. With steps from PET-MAD, r²SCAN+rVV10 relaxed 6 structures, and this is the lowest. The others ended +0.11, +0.37, +0.47, +0.50 and +0.50 eV from it. One that only DFT keeps may have little or no barrier against leaving its phase. No larger cell was searched, and no other phase unless this film or a like one fell into it. Its cations were cut only as they can be in the face's smallest cell. Every atom was free, with no symmetry. The other functionals' values are single points on that structure and on its crystal's. By our own marks, a film keeps its phase if at most a twentieth of its middle layers' bonds break, as few are new, and as vectors they lie within 0.35 Å of the crystal's on average. A bond that moves by over 1.2 Å counts as broken.", "known_errors": ["We have no measured energy for this sort of ending.", "The crystals' ionisation energies in HSE06, one-shot or self-consistent, against 9 from photoemission on oxides and GaN: 7% off on average (our mark is 10%), and 3 are too large in size; the changes between them are 71% off (mark 50%), and 24 of 27 go the right way. This missed our marks.", "A search with twice the effort, from another seed, found a lower form, by over 0.02 J/m², in 3 of 34 films with an ending or moved ions that keep their phase. The largest gain was 0.09 J/m², or 8% of their mean surface energy.", "The records give the forms so found, but a film with no such start may have missed as much.", "In PBEsol, Quantum ESPRESSO's energies for each area differ from VASP's by 1.1% on average, in 82 of our bare films.", "On average over the 348 of our bare HfO2 films that had both, one-shot HSE06 differs from self-consistent HSE06 by 0.3% in the energy for each area, +0.05 eV (+0.6%) in the ionisation energy and +0.13 eV (+2.5%) in the gap.", "Another code, our DFT code, with its own PAW files, puts the polar, antipolar and tetragonal crystals' r²SCAN+rVV10 energies over the monoclinic's within 2.1 meV per cation of VASP's, and within 3.5%."], "doubts": ["Some of these results are doubtful; see the notes after them."], "thickness_at_the_crystal's_density_nm": 0.71, "r²SCAN+rVV10_phase": "Of the 62 bonds that its middle has as cut, it has broken 12, and it has made 5 new. As vectors they lie 0.77 Å from the crystal's. The coordination there is 6.2. So it has left its phase, as it was cut.", "energies": {"about": "The film's energy over that of its crystal, for the area of its two faces, so it's their mean.", "excess_energy_J_per_m2": {"r²SCAN+rVV10": 1.841, "r²SCAN": 1.585, "PBEsol": 1.453, "LDA": 1.671, "one-shot HSE06": 1.426, "HSE06": 1.419, "spread_as_percent_of_the_main_value": 23}, "the_compound's_usual_phase": "monoclinic (P2₁/c)", "the_film's_energy_over_that_phase's_crystal_meV_per_cation": {"r²SCAN+rVV10": 1111.9, "r²SCAN": 980.1, "PBEsol": 902.0, "LDA": 1016.8, "one-shot HSE06": 898.3, "HSE06": 894.7}, "its_own_crystal's_part_of_that_meV_per_cation": {"r²SCAN+rVV10": 44.8, "r²SCAN": 61.7, "PBEsol": 60.0, "LDA": 48.6, "one-shot HSE06": 71.9, "HSE06": 72.4}, "energy_of_the_change_from_the_bare_film_eV": {"for": "each pair of charges", "r²SCAN+rVV10": -2.632, "r²SCAN": -2.642, "PBEsol": -2.725, "LDA": -3.031, "one-shot HSE06": -2.711, "HSE06": -2.72, "methods_agree_on_the_sign": "yes"}}, "r²SCAN+rVV10_stress": {"about": "The film's stress beyond its crystal's, as the mean of its two faces. It's positive where a face would shrink, and x is along the cell's first axis.", "excess_stress_N_per_m": {"xx": -2.56, "yy": 3.39, "xy": -0.25}}, "r²SCAN+rVV10_polarisation": {"the_crystal's_bound_charge_by_formal_charges": "1.82 e on each face of the cell (39 μC/cm²), positive on the bottom", "opposite_charge_of_the_moved_ions_e": 2}, "levels_eV": {"the_top's_vacuum_over_the_bottom's": {"r²SCAN+rVV10": -0.8, "r²SCAN": -0.8, "PBEsol": -0.73, "LDA": -0.73, "HSE06": -0.85}, "about_the_edges": "Against the vacuum beside each face. The film's own edges are its last filled and first empty levels, wherever in the film they lie.", "the_film's_own_edges": {"r²SCAN+rVV10": {"top": {"ionisation_energy": 5.82, "electron_affinity": 1.82}, "bottom": {"ionisation_energy": 6.62, "electron_affinity": 2.63}, "gap": 3.99}, "one-shot HSE06": {"top": {"ionisation_energy": 6.56, "electron_affinity": 1.54}, "bottom": {"ionisation_energy": 7.37, "electron_affinity": 2.34}, "gap": 5.02}, "HSE06": {"top": {"ionisation_energy": 6.46, "electron_affinity": 1.6}, "bottom": {"ionisation_energy": 7.31, "electron_affinity": 2.46}, "gap": 4.85}}}, "r²SCAN+rVV10_structure": {"about": "Coordinations are Hoppe's effective ones, with their weighted bond lengths. An anion's charge is Bader's, with its hydrogens'. A face's anions are those down to 1.2 Å under its outer layer of cations.", "space_group_within_0.05_A": "P1", "its_cut_leaves_two_like_faces": false, "the_crystal": {"coordination": 6.8, "bond_A": 2.131, "bader_charge_e": 2.66, "anions": ["8 O on 3 cations at 2.10 Å, -1.32 e", "8 O on 4 cations at 2.17 Å, -1.34 e"]}, "layers_of_cations_from_the_top": {"coordination": [5.1, 6.1, 6.2, 5.7], "bond_A": [2.057, 2.104, 2.111, 2.08], "bader_charge_e": [2.58, 2.63, 2.61, 2.59]}, "spacings_between_them_A": [1.324, 2.473, 1.013], "their_changes_from_the_crystal's_percent": [-25.5, 39.1, -43.0], "each_face's_anions_and_any_foreign_ones_inside": {"top": ["1 O on 2 cations at 2.04 Å, -1.33 e", "8 O on 3 cations at 2.12 Å, -1.31 e"], "bottom": ["1 O on 2 cations at 1.99 Å, -1.23 e", "8 O on 3 cations at 2.11 Å, -1.29 e"]}, "cell_A": [[5.225, 0.0, 0.0], [0.0, 14.217, 0.0], [0.0, 0.0, 20.2]], "fractional_positions": {"O": "0.5260 0.2328 0.6544; 0.2260 0.4943 0.6403; 0.6944 0.4786 0.6403; 0.6734 0.7371 0.6338; 0.2046 0.7395 0.6321; 0.2440 0.9840 0.6283; 0.7086 0.9816 0.6209; 0.1092 0.3508 0.5804; 0.1312 0.1383 0.5786; 0.1338 0.6109 0.5495; 0.1202 0.8619 0.5438; 0.6498 0.6005 0.5423; 0.6397 0.3458 0.5416; 0.6855 0.1196 0.5333; 0.6263 0.8401 0.5261; 0.2632 0.0357 0.4733; 0.2244 0.2676 0.4643; 0.8389 0.4688 0.4635; 0.8491 0.7116 0.4577; 0.3407 0.4808 0.4559; 0.8223 0.9723 0.4530; 0.3560 0.7252 0.4433; 0.7558 0.2341 0.4418; 0.1774 0.8568 0.3793; 0.4982 0.9788 0.3670; 0.3446 0.1498 0.3632; 0.8114 0.5884 0.3628; 0.2860 0.5967 0.3586; 0.8215 0.3657 0.3584; 0.8855 0.1104 0.3582; 0.3012 0.3618 0.3560; 0.7323 0.7901 0.3456", "Hf": "0.4514 0.3677 0.6252; 0.4147 0.6174 0.6181; 0.4750 0.1012 0.6157; 0.4303 0.8566 0.6071; 0.9393 0.4879 0.5655; 0.9201 0.7376 0.5569; 0.9797 0.9966 0.5496; 0.9473 0.2427 0.5319; 0.5566 0.6051 0.4361; 0.5534 0.3633 0.4331; 0.5944 0.0948 0.4269; 0.5579 0.8494 0.4183; 0.1233 0.0000 0.3831; 0.0669 0.4801 0.3811; 0.0504 0.7169 0.3758; 0.0626 0.2446 0.3737"}}, "notes_on_the_results": {"doubts": ["This film has left the phase that it was cut from, so its values are those of what it became, and its energy for each area isn't that phase's surface energy. ", "The bare film that its change counts from is only metastable, 0.54 J/m² over one that has left the phase, in r²SCAN+rVV10."]}, "run_times": ["a crystal's r²SCAN+rVV10 relaxation in VASP, with steps from PET-MAD, 6 runs (12 atoms): 264 to 519 s each on 8 vCPUs (AMD EPYC).", "a search of the faces with the learned potential PET-MAD, 5 runs (24 to 48 atoms): 241 to 727 s each on 16 vCPUs (AMD EPYC, Intel Xeon).", "a film's r²SCAN+rVV10 relaxation in VASP, with steps from PET-MAD, 7 runs (48 atoms): 395 to 2,134 s each on 16 vCPUs (AMD EPYC, Intel Xeon).", "relaxations with the learned potential PET-MAD, 3 runs (24 to 48 atoms): 48 to 80 s each on 8 vCPUs (AMD EPYC).", "a film's single points in VASP, in r²SCAN+rVV10, r²SCAN, PBEsol and the LDA, with Bader's charges by critic2 (48 atoms): 751 s on 16 vCPUs (AMD EPYC).", "a film's one-shot HSE06 single point in VASP, after one in r²SCAN+rVV10, 2 runs (24 to 48 atoms): 152 to 447 s each on 16 vCPUs (AMD EPYC).", "a film's HSE06 single point in VASP, after one in r²SCAN+rVV10 (48 atoms): 2,346 s on 32 vCPUs (AMD EPYC).", "a crystal's single points in VASP, in r²SCAN+rVV10, r²SCAN, PBEsol and the LDA, with Bader's charges by critic2, 2 runs (12 to 24 atoms): 176 to 388 s each on 16 vCPUs (AMD EPYC).", "a crystal's one-shot HSE06 single point in VASP, after one in r²SCAN+rVV10 (24 atoms): 172 s on 16 vCPUs (AMD EPYC).", "a crystal's HSE06 single point in VASP, after one in r²SCAN+rVV10, 4 runs (12 to 24 atoms): 583 to 2,159 s each on 32 vCPUs (AMD EPYC).", "a crystal's single points in VASP, in r²SCAN+rVV10, r²SCAN, PBEsol and the LDA, with Bader's charges by critic2, 2 runs (12 atoms): 138 to 257 s each on 8 vCPUs (AMD EPYC, Intel Xeon).", "a crystal's one-shot HSE06 single point in VASP, after one in r²SCAN+rVV10, 3 runs (12 atoms): 124 to 135 s each on 8 vCPUs (AMD EPYC, Intel Xeon).", "a crystal's r²SCAN+rVV10 relaxation in VASP, with steps from PET-MAD, 3 runs (12 to 24 atoms): 415 to 482 s each on 16 vCPUs (AMD EPYC).", "a film's r²SCAN+rVV10 relaxation in VASP, with steps from PET-MAD, 3 runs (24 atoms): 433 to 2,059 s each on 8 vCPUs (AMD EPYC, Intel Xeon).", "a film's single points in VASP, in r²SCAN+rVV10, r²SCAN, PBEsol and the LDA, with Bader's charges by critic2 (24 atoms): 328 s on 8 vCPUs (AMD EPYC).", "a film's HSE06 single point in VASP, after one in r²SCAN+rVV10 (24 atoms): 793 s on 16 vCPUs (AMD EPYC)."]}